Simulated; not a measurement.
{"formula": "HfZr2Bi", "space_group": "I-4", "property": "relaxed structure and formation energy", "method": {"name": "r²SCAN", "program": "dft", "known_error": "On compounds other than oxides and halides in our tests, it missed measured formation enthalpies by 0.06 eV per atom and volumes by 1.6% on average. Its competing phases and elements may have used any of our builds. Put on one zero, their energies agreed within 0.13 meV per atom in nine of ten, but about one magnetic run in fifty ended in another state."}, "notes": ["A learned potential took the relaxation's first steps, and DFT finished it. No distortion of lower symmetry was looked for, except any that an order of spins or orbitals brings, so the crystal may be unstable against one.", "The values with spin–orbit coupling rest on a further run, with no atom moved. All the others leave it out. In our tests on four compounds of Pb, formation energies lay 0.12 eV per atom below measured enthalpies on average without the coupling, and 0.03 below with it.", "The hull is built from a list of measured and predicted phases of these elements, in the same method. Most of those were relaxed by a learned potential and then loosely by DFT, which in a few left the potential's cell as it was.", "In our tests the cohesive energies of 22 transition metals missed by 0.4 eV per atom on average, and a compound carries its elements' errors in proportion.", "Without spin–orbit coupling, which lowers free atoms of Tl, Pb, Bi and Po, the cohesive energy is too high.", "The states at the Fermi level are averaged over about 0.1 eV.", "A label such as Zr1 counts that element's sites, in the structure's order.", "The formation energy is relative to hcp Hf, ω-Zr (lower in r²SCAN than its usual form) and rhombohedral Bi.", "Our list of phases has no other structure of this formula, so none was compared."], "structure": {"cell": {"a": 11.449, "c": 5.813}, "sites": [["Hf", "8g", 0.1845, 0.2141, 0.2309], ["Zr", "8g", 0.0256, 0.6459, 0.9738], ["Zr", "8g", 0.0799, 0.1058, 0.7983], ["Bi", "8g", 0.0346, 0.7111, 0.4719]], "relaxed_in": "r²SCAN", "before_relaxation": {"source": "a calculated one from the Alexandria database", "space_group": "I-4", "cell": {"a": 11.469, "c": 5.848}, "sites": [["Hf", "8g", 0.1877, 0.2139, 0.2278], ["Zr", "8g", 0.0226, 0.6474, 0.9751], ["Zr", "8g", 0.0811, 0.1052, 0.7999], ["Bi", "8g", 0.0311, 0.7117, 0.4736]]}}, "values": {"formation_energy_eV_per_atom": -0.272, "energy_above_hull_meV_per_atom": 41, "cohesive_energy_eV_per_atom": 5.28, "band_gap_eV": 0.0, "states_at_fermi_level_per_eV_per_atom": 0.55, "unenhanced_sommerfeld_coefficient_mJ_per_K2_per_mol_of_atoms": 1.31, "density_g_per_cm3": 9.94, "volume_Å3_per_atom": 23.81, "magnetic_order": "none", "formation_energy_with_spin_orbit_eV_per_atom": -0.249, "band_gap_with_spin_orbit_eV": 0.0, "states_at_fermi_level_with_spin_orbit_per_eV_per_atom": 0.55, "dimensions_of_bonding": 3, "is_polar": false, "nearest_neighbours_Å": {"Hf–Bi": 2.94, "Zr–Bi": 2.98}, "neighbours": {"Hf": "3 Bi (1 at 2.94, 1 at 3.00 and 1 at 3.12 Å), 8 Zr at 3.05 to 3.72 Å and 2 Hf at 3.37 Å", "Zr1": "4 Bi (1 at 2.98, 1 at 2.99 and 2 at 3.01 Å), 3 Hf (1 at 3.14, 1 at 3.25 and 1 at 3.47 Å) and 5 Zr at 3.25 to 3.54 Å", "Zr2": "2 Bi at 2.98 and 3.12 Å, 5 Zr at 3.04 to 3.53 Å and 5 Hf (1 at 3.05 and 4 at 3.42 to 3.72 Å)", "Bi": "3 Hf (1 at 2.94, 1 at 3.00 and 1 at 3.12 Å) and 6 Zr at 2.98 to 3.12 Å"}, "lowest_mixture_of_other_formulas": [{"formula": "Zr2Bi", "space_group": "I4/mmm", "share_of_atoms": 0.75, "formation_energy_eV_per_atom": -0.416, "structure_is_by_analogy": true}, {"formula": "Hf", "share_of_atoms": 0.25}], "energy_above_that_mixture_meV_per_atom": 41}, "notes_on_the_results": {"notes": ["No lower state came from starting with parallel or opposed spins."]}, "run_times": {"relaxation_and_ground_state": ["The learned potential PET-MAD, first guess at the structure, which DFT may not use (16 atoms): 14 s on 4 vCPUs (AMD EPYC).", "r²SCAN single point, 3 runs (16 atoms): from 33 s (81 k-points, light settings) to 63 s (24 k-points, spin-polarised) on 4 vCPUs (Intel Xeon), summing to 2.3 min.", "r²SCAN single point, 10 runs: from 8 s (16 atoms, 192 k-points, light settings) to 3.3 min (32 atoms, 96 k-points, spin-polarised, light settings) on 16 vCPUs, summing to 8.8 min.", "r²SCAN relaxation (16 atoms, 160 k-points, 8 steps): 53 s on 16 vCPUs (AMD EPYC).", "r²SCAN single point with band energies (16 atoms, 160 k-points, bands at 101 k-points): 47 s on 16 vCPUs (Intel Xeon).", "r²SCAN single point with density of states (16 atoms, 45 k-points, 360-point k-mesh for the density of states): 17 s on 16 vCPUs (Intel Xeon).", "r²SCAN+SOC single point with density of states (16 atoms, 45 k-points, 360-point k-mesh for the density of states): 42 s on 16 vCPUs (AMD EPYC).", "Together these used 3.2 vCPU-hours."]}}